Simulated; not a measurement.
{"film": "amorphous In–Ga–Zn oxide (In:Ga:Zn = 1:3:2)", "defect": "one added O", "series": "Added O atoms in amorphous In–Ga–Zn oxide (In:Ga:Zn = 1:3:2), from site to site", "method": "Plane-wave PAW DFT in our DFT code, at the one k-point (¼, ¼, ¼) and at the film's own fixed lattice. r²SCAN found the structures, with the middle of a smooth cutoff at 330 eV in the searches and then at 540 eV. HSE06, DD-PBE0 and HISS are single points at those structures, at 510 eV. DD-PBE0 has 1/ε∞ = 0.294 of exact exchange, by the film's calculated ε∞, and HISS is a double range-separated hybrid. An even number of electrons was relaxed without spin, and then tested for a lower magnetic state in r²SCAN, but in the hybrids only at a peroxide's saddles with a narrow gap. \"HSE06, relaxed\" is no single point, but has each structure converged again in HSE06. At each charge DFT relaxed starting structures about the site. Where a first round of those gave a form of the wanted sort, with an even number of electrons, a learned potential proposed more. The lowest form of that sort was taken, which needn't be the lowest in the cell. Where hops were searched, it then settled, step by step, into any lower minimum that it reaches with its charge kept, either over less than 0.2 eV or, if that minimum is no hop away, by a way no higher than its lowest hop. The film wasn't annealed about it. At −2 the added O is an oxide ion like the rest, and is taken to be the one that is left over when all O are matched to the perfect film's sites by the least movement. At 0 two O are bonded, as a peroxide. The first starts lay within about 3.5 Å of the chosen O, and were followed wherever they relaxed to. The charge −1, which has one hole within 4.2 Å of the added O, was searched from their forms. A single hole counts as trapped if two atoms have at least 0.45 of its spin in r²SCAN, by Hirshfeld's moments. r²SCAN tends to spread a hole, and to distort the film too little about it. It may find none where a hybrid would, and the hybrids' single points may bind one too weakly. That, or a missed form, would make the correlation energy U too low. So a hole was also relaxed in HSE06 directly, with the metals pushed back from one O near the defect, and the spin set there. It began from r²SCAN's lowest minimum, or from the form with no hole, and r²SCAN's starts may include its result. In \"HSE06, relaxed\", levels and comparisons between sites take the lower of the two forms, unless that hole went over 4.2 Å away. Where it's over 0.1 eV the lower, those comparisons leave out the other methods' values that involve this charge, as a film's means always do. They leave out those values in every method where HSE06's hole didn't stay at the defect, and r²SCAN's lies over 0.2 eV above one that spread or went elsewhere. A formation energy has the Fermi level at the same method's conduction edge, counts O from ½O₂ at rest, and has Kumagai and Oba's correction for a charge's images. A level (q/q′) is the Fermi level at which those charges' lowest forms tie. Unless they say otherwise, levels are counted from the same method's conduction edge in the perfect cell, with its atoms at rest, so a positive one is in the band. The valence edge is that cell's highest filled level, and a level under it means that the holes would rather be in the band. Two charges' forms may lie at different places, and what is calculated from both then includes the energy of that move. The edges are from a 2×2×2 mesh through Γ. Electrons that spread over more than a quarter of the atoms are the band's, and give no value. Atoms' charges and spins, lengths and harmonic wavenumbers are r²SCAN's, the last with all but the defect's own atoms held. A free energy adds the ideal gases, those atoms' modes and an O₂'s spin states, less the chosen O's three modes for each O of the film that those atoms include or replace, and no other change in the film's vibrations or edges. To see whether the glass itself had relaxed, each of r²SCAN's forms was undone and relaxed, which can miss a gain. A form one hop away wasn't, and may include one. It's the end of a hop that was recorded, and others may end lower. In, Ga and Zn count as bonded to O, F or N within 2.65, 2.35 and 2.5 Å, and to Cl within 0.35 more. Two anions are bonded within 2.1 Å, or 2.3 with Cl. A metal's count of O leaves out an added O₂. Its bond to O is broken or made if it passes that length by 0.15 Å on both sides. Coordinates are in Å from the middle of the defect's anions, or from the O that has most of a lone hole, as are a form's distances to the chosen site and to other forms. The film's change leaves out any atom that is added or taken out, with its bonds.", "film's_making": "The film is modelled by 8 cubic, periodic and stoichiometric cells of 168 atoms, with no surface and no hydrogen of their own. A learned potential cooled each from a melt, at 10 K/ps from 1,900 to 700 K, at no pressure. r²SCAN relaxed the cells to zero pressure, though a cube keeps a shear stress of about 1 GPa, and aged them: it put a vacancy (neutral, and +2) or a proton at each O, or a hydride beside each metal atom, relaxed, undid that and relaxed again, and kept any form that was over 0.04 eV lower with no O–O or metal–metal bond. A wider search can still find lower ones. A sputtered or ALD film isn't made so, and its structure may differ.", "known_errors": "At 30 sites of ten such defects in three compositions, r²SCAN's search was repeated with up to twice the starts and other random shakes. Of their 55 forms, 51 kept their energy within 0.05 eV. The other four differed by 0.3 to 0.5 eV (20 to 35% of r²SCAN's mean gap), two each way, so a search can miss a lower form. In cells four times as large, relaxed again in r²SCAN at the lower cutoff and with no new search, 55 formation energies moved by 0.13 eV, and 39 levels by 0.12 (root mean squares; both about 9% of that gap). Those of charged added O, of two holes and of two trapped electrons moved by up to 0.5. At the same structures, 16 r²SCAN levels differed in VASP by 0.04 eV, and 47 formation energies by 0.08 (root mean squares; 3 and 6% of that gap). From each method's conduction edge, 27 two-electron levels of added O, and of N, F or Cl in an O's place, lay on average 0.60 eV higher in r²SCAN than in the RPA with G₀W₀'s edge, and 0.42 higher in HSE06 (20 and 14% of G₀W₀'s gap). DD-PBE0's and HISS's differed from the RPA's by 2 and 4% of it (root mean squares).", "lab_check": "No energy or level of this defect in an amorphous film was compared with a measurement, so those and their trends with composition are unchecked. We found no sound measured energy of a peroxide of In, Ga or Zn. In crystals, the enthalpies of making Li₂O₂, SrO₂ and BaO₂ from their metals' oxides and O₂ were compared with measured ones, at 298 K and with r²SCAN's harmonic modes. HSE06's were too high by 0.29 eV for each added O (a root mean square; 49% of their size), which misses our bar of 0.2 eV, DD-PBE0's by 49%, HISS's by 41% and r²SCAN's by 27%. HSE06's changes between metals were off by 17% of the measured changes, within our bar of 50%. HSE06's gap of amorphous InGaZnO₄ is 21% under measured ones, and DD-PBE0's and HISS's are 8 to 9% over.", "cell": {"atoms": "In12 Ga36 Zn24 O96", "side_Å": 12.77, "film's_density_g/cm³": 5.48}, "site": "cell 6, site 122, an O that was chosen at random, apart from its cell's others", "cell's_gap_eV": {"r²SCAN": 1.71, "HSE06": 2.84, "DD-PBE0": 3.98, "HISS": 3.83, "HSE06, relaxed": 2.96}, "calculated_static_permittivity_in_the_correction": 11.3, "charges": [{"charge": "0", "starting_structures": "51", "it_is": "a peroxide ion", "bonds": ["O–O at 1.485 Å"], "its_anions": [{"atom": "O", "its_metals_(and_how_many_O_each_has)": "Ga at 1.87 Å (4 O), Zn at 2.06 Å (4 O), Zn at 2.44 Å (6 O)", "Bader_charge_e": -0.75}, {"atom": "O", "its_metals_(and_how_many_O_each_has)": "Zn at 1.94 Å (6 O), Zn at 1.99 Å (4 O)", "Bader_charge_e": -0.67}], "from_the_chosen_site_Å": 3.42, "film's_change": {"furthest_move": "O by 0.66 Å", "move_over_0.5_Å": "1 O", "bonds_broken": "1 Zn–O", "bonds_made": "1 Ga–O"}, "atoms_within_3.5_Å_xyz": "O -0.46 -0.59 -0.02; O 0.46 0.59 0.02; Zn 1.50 -0.28 1.40; Ga -0.15 -1.60 -1.57; Zn 0.60 1.49 -1.75; Zn -1.59 -0.74 1.69; O -0.30 0.47 2.55; O 0.08 -0.18 -2.72; O 2.88 -1.43 0.26; O -2.30 1.82 -1.34; O -3.19 -0.66 0.56; Ga -0.42 2.35 2.33; O 1.08 -2.93 -1.27", "its_own_atoms'_wavenumbers_cm⁻¹": [893, 601, 530, 270, 234, 138], "formation_energy_eV": {"r²SCAN": 0.9, "HSE06": 1.08, "DD-PBE0": 1.07, "HISS": 1.02, "HSE06, relaxed": 1.07}, "to_add_for_a_free_energy_eV": {"against": "0.2 bar of O₂"}}, {"charge": "−1", "starting_structures": "8", "its_anions": [{"atom": "O", "its_metals_(and_how_many_O_each_has)": "Ga at 1.88 Å (4 O), Zn at 2.05 Å (4 O), Ga at 2.07 Å (5 O), Zn at 2.27 Å (5 O)", "Bader_charge_e": -1.16, "spin": 0.26}], "atoms_with_at_least_0.1_of_the_hole's_spin": [{"atom": "O", "its_metals_(and_how_many_O_each_has)": "Zn at 1.88 Å (5 O), Ga at 1.94 Å (5 O), Zn at 1.99 Å (4 O)", "Bader_charge_e": -1.04, "spin": 0.42, "is_the_defect's_own_atom": false}, {"atom": "O", "its_metals_(and_how_many_O_each_has)": "Ga at 1.88 Å (4 O), Zn at 2.05 Å (4 O), Ga at 2.07 Å (5 O), Zn at 2.27 Å (5 O)", "Bader_charge_e": -1.16, "spin": 0.26, "from_the_first_Å": 2.39, "is_the_defect's_own_atom": true}], "from_the_chosen_site_Å": 2.49, "film's_change": {"furthest_move": "O by 1.30 Å", "move_over_0.5_Å": "3 O and 1 Zn", "bonds_broken": "1 Ga–O and 1 Zn–O", "bonds_made": "2 Ga–O"}, "atoms_within_3.5_Å_xyz": "O 0.00 0.00 0.00; Ga -1.41 0.99 -0.74; Zn 0.05 -0.33 2.02; Ga 1.51 -0.96 -1.04; Zn -1.44 -1.74 -0.19; O 2.35 0.40 0.04; O -1.78 -0.91 1.59; O 0.05 -2.07 -1.51; O 1.73 0.29 -2.45; O -0.90 2.65 -1.24; O -1.65 0.44 -2.57; O -2.80 1.29 0.41; O 1.46 0.87 2.72; O 0.72 -2.21 2.29; Zn 2.43 1.83 -1.35", "formation_energy_eV": {"r²SCAN": 0.25, "HSE06": 0.66, "DD-PBE0": 0.24, "HISS": 0.4, "HSE06, relaxed": 0.55}, "of_which_the_images'_correction_in_r²SCAN_eV": 0.13, "the_hole_as_it_relaxed_in_HSE06_directly,_with_that_method's_lengths_and_spins": {"its_anions": [{"atom": "O", "its_metals_(and_how_many_O_each_has)": "Ga at 1.87 Å (4 O), Ga at 2.00 Å (5 O), Zn at 2.03 Å (4 O), Zn at 2.50 Å (5 O)", "spin": 0.18}], "atoms_with_at_least_0.1_of_the_hole's_spin": [{"atom": "O", "its_metals_(and_how_many_O_each_has)": "Zn at 1.92 Å (5 O), Ga at 2.01 Å (5 O), Zn at 2.04 Å (4 O)", "spin": 0.7, "is_the_defect's_own_atom": false}, {"atom": "O", "its_metals_(and_how_many_O_each_has)": "Ga at 1.87 Å (4 O), Ga at 2.00 Å (5 O), Zn at 2.03 Å (4 O), Zn at 2.50 Å (5 O)", "spin": 0.18, "from_the_first_Å": 2.31, "is_the_defect's_own_atom": true}], "from_the_chosen_site_Å": 2.55, "from_the_other_charges'_forms_Å": {"0": 1.7, "−2": 2.7}, "film's_change": {"furthest_move": "O by 1.29 Å", "move_over_0.5_Å": "2 O and 1 Zn", "bonds_broken": "1 Ga–O and 1 Zn–O", "bonds_made": "2 Ga–O"}, "formation_energy_eV": {"HSE06, relaxed": 0.55}}}, {"charge": "−2", "starting_structures": "39", "it_is": "an oxide ion", "its_anions": [{"atom": "O", "its_metals_(and_how_many_O_each_has)": "Ga at 1.91 Å (5 O), Ga at 1.92 Å (5 O), Zn at 1.96 Å (4 O), Zn at 2.05 Å (5 O)", "Bader_charge_e": -1.31}], "from_the_chosen_site_Å": 3.85, "film's_change": {"furthest_move": "O by 1.32 Å", "move_over_0.5_Å": "3 O", "bonds_broken": "1 Zn–O", "bonds_made": "1 Ga–O"}, "atoms_within_3.5_Å_xyz": "O 0.00 0.00 0.00; Ga -1.21 1.39 0.51; Ga -0.88 -1.46 0.87; Zn 1.86 0.56 0.26; Zn 0.36 -0.81 -1.85; O -1.79 -0.04 1.67; O -0.08 -2.40 -0.70; O 1.69 0.86 -1.73; O -1.03 2.21 -1.22; O 0.08 2.33 1.57; O 2.51 -1.32 0.60; O 0.37 -2.40 1.88; Ga 0.34 1.90 -2.40; Ga 1.51 -2.83 0.19; O -3.03 0.06 -1.47", "its_own_atoms'_wavenumbers_cm⁻¹": [614, 570, 373], "highest_filled_Kohn–Sham_level,_where_it's_over_the_valence_edge_and_lies_at_the_defect,_from_the_conduction_edge_eV": {"DD-PBE0": -3.31, "HISS": -3.13, "HSE06, relaxed": -2.22}, "formation_energy_eV": {"r²SCAN": -0.91, "HSE06": -1.08, "DD-PBE0": -2.05, "HISS": -1.95, "HSE06, relaxed": -1.14}, "of_which_the_images'_correction_in_r²SCAN_eV": 0.51, "to_add_for_a_free_energy_eV": {"against": "0.2 bar of O₂", "100 °C": 0.41}}], "between_the_charges'_forms_in_r²SCAN_Å": {"0 and −1": 1.9, "0 and −2": 4.1, "−1 and −2": 2.6}, "levels_from_the_conduction_edge_eV": {"(0/−2)": {"r²SCAN": -0.91, "HSE06": -1.08, "DD-PBE0": -1.56, "HISS": -1.49, "HSE06, relaxed": -1.11}, "(0/−1)": {"r²SCAN": -0.65, "HSE06": -0.42, "DD-PBE0": -0.83, "HISS": -0.62, "HSE06, relaxed": -0.53}, "(−1/−2)": {"r²SCAN": -1.16, "HSE06": -1.75, "DD-PBE0": -2.29, "HISS": -2.35, "HSE06, relaxed": -1.69}}, "those_levels_over_the_valence_edge_eV": {"(0/−2)": {"r²SCAN": 0.8, "HSE06": 1.76, "DD-PBE0": 2.42, "HISS": 2.34, "HSE06, relaxed": 1.85}, "(0/−1)": {"r²SCAN": 1.06, "HSE06": 2.42, "DD-PBE0": 3.15, "HISS": 3.2, "HSE06, relaxed": 2.43}, "(−1/−2)": {"r²SCAN": 0.54, "HSE06": 1.09, "DD-PBE0": 1.69, "HISS": 1.48, "HSE06, relaxed": 1.27}}, "correlation_energy_U,_the_second_electron's_level_less_the_first's_eV": {"r²SCAN": -0.51, "HSE06": -1.33, "DD-PBE0": -1.46, "HISS": -1.72, "HSE06, relaxed": -1.16}, "stablest_of_these_charges_at_the_conduction_edge,_before_any_hop": {"r²SCAN": "−2", "HSE06": "−2", "DD-PBE0": "−2", "HISS": "−2", "HSE06, relaxed": "−2"}, "those_methods_agree_on_it": true, "note_on_the_runs": "A run of rough relaxations has up to four, with the time of all and the steps of the longest.", "run_times": ["rough r²SCAN relaxations of a search, in our DFT code, 35 runs (168 to 169 atoms): 155 to 2,288 s each on 4 vCPUs (AMD EPYC, Intel Xeon).", "relaxations with a learned potential, and not DFT, 2 runs (169 atoms): 7 s each on one shared H100.", "r²SCAN relaxation and single point, in our DFT code, 4 runs (168 to 169 atoms): 173 to 740 s each on 8 vCPUs (AMD EPYC, Intel Xeon).", "single points in HSE06, DD-PBE0, HISS, with the search for lower states, in our DFT code, 3 runs (169 atoms): 41 to 143 s each on one H100.", "HSE06 relaxation and single point, in our DFT code, 4 runs (169 atoms): 23 to 76 s each on one H100.", "r²SCAN force constants by finite differences, in our DFT code, 3 runs (168 to 169 atoms): 238 to 1,116 s each on 8 vCPUs (AMD EPYC, Intel Xeon).", "the molecule O₂ in each method, in our DFT code (2 atoms): 68 s on one H200.", "rough r²SCAN relaxations of a search, in our DFT code (168 atoms): 54 s on 8 vCPUs (AMD EPYC).", "single points in HSE06, DD-PBE0, HISS, with the search for lower states, in our DFT code (168 atoms): 40 s on one H200.", "HSE06 relaxation and single point, in our DFT code (168 atoms): 32 s on one H200.", "single points in r²SCAN, HSE06, DD-PBE0, HISS, with the search for lower states, in our DFT code (168 atoms): 119 s on one H200.", "single points in HSE06, with the search for lower states, in our DFT code (168 atoms): 43 s on one H200."]}